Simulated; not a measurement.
{"formula": "CuMgPtO4", "space_group": "Imma", "property": "altermagnetism and spin splitting", "method": {"name": "r²SCAN+U (U = 3 eV on Cu)", "program": "dft", "known_error": "Its classing of a given order agreed with a second analysis for all 137 antiferromagnets in our tests, so it is as sure as the calculated order and structure."}, "notes": ["These values belong to the calculated collinear order, which may well not be the real one, and another order would have others.", "The values leave out spin–orbit coupling.", "The remaining notes are on the crystal's structure and ground state.", "In our tests on ten oxides and oxychlorides of divalent Cu, the gap in r²SCAN with a U missed measured ones by 0.4 eV on average, and was from 1.0 too narrow to 0.4 too wide.", "r²SCAN+U can choose the wrong magnetic order, or give one to a crystal that really has none.", "Where Cu is beyond divalent, the gap and the moments can be false: r²SCAN with a U gave both to LaCuO₃, whose films are paramagnetic metals (Wang et al., arXiv:2504.07369, 2025)."], "caution": "The crystal's structure or ground state is in some doubt; see the notes after the results.", "values": {"is_altermagnet": false, "largest_spin_moment_within_a_sphere_μB": 0.66}, "structure": {"cell": {"a": 5.953, "b": 5.971, "c": 8.725}, "sites": [["Cu", "4e", 0, 0.25, 0.6483], ["Mg", "4c", 0.25, 0.25, 0.25], ["Pt", "4a", 0, 0, 0], ["O", "8h", 0, 0.0129, 0.2308], ["O", "8i", 0.2302, 0.25, 0.0111]], "relaxed_in": "r²SCAN+U (U = 3 eV on Cu)", "starting_structure": "a calculated one, made by putting other elements into a structure from the Materials Project or the Crystallography Open Database and relaxing it with the learned potential PET-OMat"}, "ground_state": {"method": "r²SCAN+U", "program": "dft", "energy_above_hull_meV_per_atom": 58, "magnetic_order": "antiferromagnetic"}, "notes_on_the_results": {"notes": ["In the calculated order, spins are opposed in all of the Cu–Cu pairs at 3.47 Å and in half at 3.95 Å. The real crystal's pattern can be another.", "It isn't an altermagnet, since a translation takes one spin's atoms to the other's, which makes the two spins' bands the same at every k-point. None of the orders that were searched is one.", "The remaining notes are on the crystal's structure and ground state.", "Started from a learned potential's guess instead, DFT relaxes the crystal into another form, with space group Imma and 10.78 Å³ per atom, which is 13 meV per atom lower, and which the energy above the hull doesn't count."]}}